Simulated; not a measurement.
{"formula": "Sr2ZnO3", "space_group": "Pnma", "property": "point defect", "of": {"defect": "interstitial Zn"}, "method": {"name": "HSE06 supercell at one k-point, with the atoms held where r²SCAN left them after a search in PBEsol, and corrected for its size", "program": "VASP 6.6.1, with our DFT code for the band gap and the permittivities, and pydefect 0.10.1 for the correction", "known_error": "This sort of defect wasn't checked systematically, but donors' levels deeper than 0.1 eV were 0.3 eV from measured ones on average, and anion vacancies' 0.5 eV."}, "notes": ["Charges from +2 to 0 were calculated, in a supercell of 96 atoms whose images lie 10.0 Å apart. There, at one mean-value k-point, away from Γ, VASP relaxed seven defect structures with PBEsol, and then, with r²SCAN, the best at each charge that the defect held. A relaxation stops, often at its first step in the second functional, once it is predicted to gain under 4 meV more in the first or 8 meV in the second, and that gain is counted. One that runs out of steps may have up to 50 meV left. The size correction (after Kumagai and Oba) uses a static permittivity of 12.6 to 13.7 by axis.", "Each charge's spin was chosen at a k-point that splits degenerate levels, and in PBEsol unless another came close there, so a higher one may be the true one. Only its likeliest places were calculated, so a lower one may have been missed. Only the nearest neighbours are listed, so longer bonds may be left out.", "The remaining notes are on the crystal's structure and ground state.", "The gap in r²SCAN is typically 20 to 30% too narrow, by our tests."], "caution": "Some of these results are doubtful; see the notes after them.", "values": {"host_band_gap_eV": 4.3, "stable_charges": [2, 1, 0], "further_charges_may_be_stable": true, "transition_levels": [{"charges": "+2/+1", "above_valence_band_eV": 3.31, "below_conduction_band_eV": 0.98}, {"charges": "+1/0", "above_valence_band_eV": 3.71, "below_conduction_band_eV": 0.59}]}, "structure": {"cell": {"a": 7.222, "b": 3.485, "c": 13.917}, "sites": [["Sr", "4c", 0.0912, 0.25, 0.2175], ["Sr", "4c", 0.2196, 0.25, 0.9514], ["Zn", "4c", 0.1121, 0.25, 0.6248], ["O", "4c", 0.0197, 0.25, 0.4], ["O", "4c", 0.1655, 0.25, 0.7667], ["O", "4c", 0.363, 0.25, 0.5711]], "relaxed_in": "r²SCAN", "starting_structure": "a guess, made by putting other elements into another crystal's structure, and relaxing or resizing it with learned potentials"}, "ground_state": {"method": "r²SCAN", "program": "our DFT code", "energy_above_hull_meV_per_atom": 6, "magnetic_order": "none"}, "notes_on_the_results": {"notes": ["VASP then ran HSE06 on three of the defect's structures and on the perfect cell, with the atoms held. Those are the states that were stable in r²SCAN or might become so, and the hybrid hasn't tested any other charge. The valence-band top is the perfect cell's highest level, moved by r²SCAN's step from its k-point to the true top, and the gap of 4.3 eV is HSE06's by our DFT code.", "As the Fermi level rises through the gap, the defect's charge goes from +2 to +1, then 0. (+2/+1) lies 3.31 eV above the valence-band top and 0.98 eV below the conduction-band bottom. (+1/0) lies 3.71 eV above the valence-band top and 0.59 eV below the conduction-band bottom. No negative state was found to be stable in the gap.", "Counting from the valence-band top, the study from r²SCAN's energies, in the same gap, has (+2/+1) at 3.31 eV; (+1/0) at 3.64 eV.", "At a charge of +2, it has 3 O at 1.86 to 1.89 Å, and one Sr atom has moved 1.2 Å away from it. At a charge of +1, with one unpaired electron and 52% of the atoms' spin on one Zn and one Sr, it has 3 O at 1.99 to 2.03 Å, and one Sr atom has moved 1.5 Å away from it. At a charge of 0, it has 3 O at 1.99 to 2.27 Å and 2 Zn at 2.27 to 2.42 Å, and one Sr atom has moved 0.9 Å away from it.", "No run was made at a negative charge, since the search stops where PBEsol shows no level of the defect's own for more electrons, so such a state isn't ruled out.", "HSE06 often makes so wide a gap too narrow, by a few tenths of an eV or, in the widest, by over 2 eV, so levels may lie further from one edge or both than is given, and one just inside the true gap may be missed."]}, "run_times": {"this_property": ["Our DFT code, r²SCAN single point (24 atoms, 30 k-points): 18 s on 4 vCPUs (AMD EPYC).", "Our DFT code, HSE06 single point (24 atoms, 24 k-points): 64 s on 16 vCPUs (AMD EPYC).", "Our DFT code, r²SCAN single point with band energies (24 atoms, 72 k-points, bands at 4 k-points): 26 s on 4 vCPUs (AMD EPYC).", "Our DFT code, r²SCAN DFPT Γ-point phonons, permittivity and Born charges with their ground state (24 atoms, 30 k-points, further k-points of its own for the field's response): 78 s on 16 vCPUs (AMD EPYC).", "pydefect, finite-size charge corrections, 9 runs: 2 to 3 s each on 4 vCPUs (AMD EPYC), summing to 25 s.", "Its runs, timed or not, include those on the perfect crystal, and the semilocal search for the defect's structures."]}}